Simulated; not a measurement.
{"material": "amorphous Sc₀.₉Nd₀.₁O₁.₅ on GaN", "family": "amorphous insulators on GaN and silicon carbide", "design": {"channel": "GaN", "host": "Sc", "guest": "Nd", "share": 0.1, "nitrogen": 0}, "what": "one cell of amorphous Sc₀.₉Nd₀.₁O₁.₅", "formula": "Nd4Sc38O63", "method": "Quenched from the melt with the learned potential PET-MAD, which also gave the vibrations, and relaxed with its cell in r²SCAN (our DFT code). The gap with vibrations is from one snapshot, so its difference from the gap at rest is noisy. A gap is at Γ. It passes over one filled level for every 20 anions, and up to as many empty ones that are spread over fewer than ten atoms. Our DFT code is version 0.2.0, and VASP is version 6.6.1, in our patched build r10. PET-MAD gives forces in two ways, as the gradient of its energy and by a quicker direct prediction, which needn't agree with it. This cell was quenched with the gradient, and the glasses in the method's own check against measurements with the direct forces. The optical permittivity is from r²SCAN in VASP.", "check_against_measurements": {"summary": "Barriers for holes were compared with 18 photoemission values from three groups, mostly of simple oxides on GaN. A change of insulator within one group's values was 0.63 eV off, against 1.03 eV for predicting no change, but among the metal oxides alone it was hardly better than predicting no change. Barriers for electrons failed the same check (1.6 eV off, no better than no change), and oxynitrides, the interface's own dipole and the other properties are unchecked.", "properties": {"barrier for holes": {"bar": "missed, with an error in a change of 0.63 eV, where 0.5 was allowed and predicting no change gives 1.03", "least_change_taken_as_resolved": "0.65 eV"}}, "failed": {"barrier for electrons": "an error in a change of 1.63 eV, against a bar of 0.50 and 1.60 for predicting no change"}}, "known_limit": "Against 12 measured cases on GaN and SiC, ten of this method's conduction edges were within about 0.8 eV, as often high as low. MgO's was about 3 eV too low, and that of an oxide of Al and Ti 1.5 eV too high. So a change in the barrier for electrons between insulators was no better than predicting none. Where our DFT code holds a lanthanide's 4f shell in the core, it uses pslibrary's PAW files with an added f projector. That projector was set by agreement with VASP, so a repeat in VASP isn't wholly independent.", "caveats": ["The learned potential treated Nd as La. DFT has Nd with its 4f shell in the core, so the edges leave out any 4f levels.", "By our own rule, a cell is partly crystallised if its cations' strongest Bragg peak is over half a perfect crystal's. Glassy ones have 0.15 to 0.4 of it, and some lie between.", "The hybrid's gaps of these glasses can miss those of real films by about 2 eV either way. Silica's is 9.9 eV against a measured 8.9 (Afanas'ev and Stesmans, 2000), and MgO's barriers on GaN are 2.3 eV for holes and 0.1 for electrons, against a measured 1.2 and 2.8 (Supardan and colleagues, 2019)."], "quench_ps": 13.8, "partly_crystallised": false, "density_g_cm3": 4.116, "optical_permittivity_zz": 4.198, "gap_ev": {"r2scan": 4.212, "hse06": 5.393, "dielectric_dependent_pbe0": 6.039, "dielectric_dependent_pbe0_with_vibrations": 5.861}, "cations": {"Nd": {"anions_around": 7.25, "median_bond_angstrom": 2.447}, "Sc": {"anions_around": 5.842, "median_bond_angstrom": 2.098}}, "largest_force_left_ev_angstrom": 0.036, "structure_from_learned_potential": {"lattice_angstrom": [[11.011, 0.0, 0.0], [0.0, 11.011, 0.0], [0.0, 0.0, 11.011]], "sites_fractional": [["O", 0.0475, 0.2439, 0.4645], ["O", 0.6159, 0.6719, 0.7555], ["O", 0.3692, 0.528, 0.2011], ["O", 0.5084, 0.405, 0.7702], ["O", 0.8359, 0.7234, 0.7039], ["O", 0.9253, 0.0363, 0.6357], ["Sc", 0.7761, 0.8804, 0.4433], ["Sc", 0.327, 0.8828, 0.2453], ["Sc", 0.4551, 0.6939, 0.0717], ["O", 0.6188, 0.9262, 0.7967], ["Sc", 0.4817, 0.303, 0.9117], ["O", 0.2902, 0.7357, 0.3626], ["O", 0.529, 0.2036, 0.582], ["Sc", 0.9776, 0.9018, 0.2463], ["Sc", 0.4723, 0.1359, 0.2105], ["O", 0.0501, 0.7223, 0.2362], ["Sc", 0.0023, 0.6685, 0.0656], ["Sc", 0.2638, 0.1645, 0.9991], ["O", 0.8002, 0.4432, 0.7326], ["O", 0.0927, 0.6055, 0.4208], ["Sc", 0.2223, 0.5232, 0.9396], ["Sc", 0.6575, 0.3251, 0.6853], ["Sc", 0.0747, 0.0578, 0.7382], ["O", 0.4974, 0.7914, 0.2357], ["O", 0.6047, 0.1981, 0.3387], ["O", 0.8638, 0.3614, 0.9893], ["Sc", 0.9507, 0.0243, 0.9779], ["O", 0.7732, 0.2552, 0.5568], ["O", 0.6894, 0.9771, 0.5725], ["O", 0.3624, 0.5029, 0.4702], ["Nd", 0.217, 0.1316, 0.4275], ["O", 0.6545, 0.9674, 0.3314], ["O", 0.1217, 0.878, 0.7865], ["O", 0.9403, 0.8014, 0.4338], ["Sc", 0.4552, 0.5795, 0.7708], ["O", 0.8781, 0.157, 0.8584], ["Sc", 0.7527, 0.1202, 0.2559], ["O", 0.579, 0.4446, 0.3279], ["O", 0.6647, 0.7341, 0.5039], ["Nd", 0.0262, 0.6731, 0.7494], ["O", 0.1684, 0.7576, 0.5981], ["O", 0.4047, 0.0255, 0.3458], ["O", 0.6476, 0.1978, 0.828], ["Sc", 0.1972, 0.5992, 0.2598], ["Sc", 0.5548, 0.0578, 0.465], ["Sc", 0.901, 0.6476, 0.3297], ["Nd", 0.5, 0.6407, 0.3943], ["O", 0.1292, 0.0619, 0.9314], ["O", 0.1475, 0.9443, 0.3238], ["O", 0.4071, 0.5735, 0.9458], ["Sc", 0.649, 0.8681, 0.1756], ["O", 0.1322, 0.5186, 0.1001], ["Sc", 0.7385, 0.5899, 0.6265], ["Sc", 0.7358, 0.7767, 0.862], ["O", 0.8517, 0.5122, 0.4519], ["O", 0.4434, 0.9661, 0.6033], ["O", 0.8407, 0.2783, 0.3088], ["O", 0.3659, 0.0234, 0.091], ["O", 0.225, 0.0412, 0.6324], ["O", 0.872, 0.1241, 0.1078], ["O", 0.632, 0.3596, 0.0243], ["O", 0.1268, 0.6908, 0.9337], ["Sc", 0.2481, 0.5943, 0.5688], ["Sc", 0.448, 0.3468, 0.4829], ["O", 0.8414, 0.9248, 0.8741], ["O", 0.4121, 0.7167, 0.6262], ["O", 0.0687, 0.2418, 0.7357], ["O", 0.2887, 0.7749, 0.1025], ["Sc", 0.7634, 0.5176, 0.0355], ["O", 0.2752, 0.5464, 0.7453], ["Sc", 0.7675, 0.0403, 0.7472], ["Sc", 0.9022, 0.1494, 0.4968], ["O", 0.3066, 0.2758, 0.5985], ["Sc", 0.1217, 0.7892, 0.4303], ["O", 0.6124, 0.5898, 0.1128], ["O", 0.5854, 0.8197, 0.0075], ["O", 0.2819, 0.3352, 0.9041], ["Sc", 0.9354, 0.3444, 0.8155], ["Sc", 0.3914, 0.1315, 0.6806], ["O", 0.8839, 0.5417, 0.1733], ["O", 0.6272, 0.0734, 0.105], ["Sc", 0.0295, 0.4306, 0.4617], ["O", 0.0665, 0.463, 0.8503], ["Sc", 0.1937, 0.8653, 0.9583], ["O", 0.8827, 0.0282, 0.3566], ["O", 0.8487, 0.658, 0.9554], ["O", 0.4101, 0.1319, 0.8648], ["O", 0.0192, 0.8792, 0.0681], ["O", 0.3583, 0.8712, 0.8591], ["Sc", 0.2774, 0.3559, 0.2101], ["Sc", 0.7237, 0.3707, 0.4147], ["Sc", 0.2891, 0.8665, 0.6854], ["Sc", 0.4921, 0.9684, 0.9337], ["O", 0.1712, 0.2242, 0.1446], ["Nd", 0.9873, 0.3331, 0.1622], ["Sc", 0.5687, 0.831, 0.645], ["O", 0.4187, 0.281, 0.1002], ["O", 0.8066, 0.7987, 0.2428], ["O", 0.1376, 0.415, 0.3093], ["Sc", 0.5282, 0.4374, 0.1589], ["Sc", 0.7444, 0.2133, 0.9838], ["O", 0.1036, 0.4779, 0.6121], ["Sc", 0.1979, 0.3642, 0.7285], ["O", 0.6139, 0.456, 0.555], ["O", 0.3624, 0.2646, 0.3394]]}, "structure_after_r2scan": {"lattice_angstrom": [[10.986, -0.052, 0.101], [-0.052, 10.79, -0.156], [0.101, -0.156, 11.21]], "sites_fractional": [["O", 0.0531, 0.2407, 0.4565], ["O", 0.615, 0.6697, 0.7487], ["O", 0.3679, 0.5266, 0.2029], ["O", 0.5074, 0.3949, 0.7651], ["O", 0.839, 0.7225, 0.7055], ["O", 0.9318, 0.0303, 0.6356], ["Sc", 0.7702, 0.8784, 0.4344], ["Sc", 0.3227, 0.881, 0.2474], ["Sc", 0.4527, 0.6839, 0.0747], ["O", 0.6214, 0.9233, 0.7974], ["Sc", 0.4639, 0.3313, 0.9207], ["O", 0.2866, 0.7365, 0.3645], ["O", 0.5326, 0.2045, 0.5805], ["Sc", 0.9823, 0.906, 0.252], ["Sc", 0.4692, 0.132, 0.2139], ["O", 0.0501, 0.7252, 0.2354], ["Sc", 0.9992, 0.6736, 0.0657], ["Sc", 0.2681, 0.1638, 0.0024], ["O", 0.8032, 0.4421, 0.7252], ["O", 0.0831, 0.6097, 0.417], ["Sc", 0.2169, 0.522, 0.9392], ["Sc", 0.6621, 0.3198, 0.6795], ["Sc", 0.0713, 0.0616, 0.7477], ["O", 0.4929, 0.788, 0.2342], ["O", 0.6012, 0.2043, 0.3397], ["O", 0.8614, 0.3616, 0.9836], ["Sc", 0.9535, 0.0234, 0.9821], ["O", 0.7785, 0.2559, 0.5433], ["O", 0.6912, 0.9766, 0.5701], ["O", 0.3593, 0.5007, 0.4676], ["Nd", 0.2256, 0.1281, 0.4503], ["O", 0.6508, 0.9675, 0.3279], ["O", 0.1212, 0.8753, 0.7925], ["O", 0.9378, 0.8087, 0.4288], ["Sc", 0.4579, 0.5736, 0.7666], ["O", 0.9013, 0.1488, 0.8582], ["Sc", 0.7524, 0.1255, 0.2531], ["O", 0.5768, 0.4531, 0.3338], ["O", 0.6615, 0.7316, 0.4996], ["Nd", 0.03, 0.6714, 0.7521], ["O", 0.1654, 0.7607, 0.6009], ["O", 0.4044, 0.0216, 0.3499], ["O", 0.6802, 0.1905, 0.8112], ["Sc", 0.1927, 0.6027, 0.2546], ["Sc", 0.5553, 0.0564, 0.4662], ["Sc", 0.9027, 0.6463, 0.3283], ["Nd", 0.492, 0.6463, 0.3941], ["O", 0.1348, 0.061, 0.9329], ["O", 0.1479, 0.9493, 0.3339], ["O", 0.4148, 0.5485, 0.9453], ["Sc", 0.6485, 0.8615, 0.1738], ["O", 0.1259, 0.5207, 0.0953], ["Sc", 0.743, 0.5888, 0.6199], ["Sc", 0.735, 0.7708, 0.8604], ["O", 0.8501, 0.5156, 0.4538], ["O", 0.4456, 0.9693, 0.6077], ["O", 0.8369, 0.2912, 0.2936], ["O", 0.3621, 0.019, 0.0945], ["O", 0.2302, 0.0459, 0.6484], ["O", 0.8673, 0.1304, 0.1036], ["O", 0.6276, 0.3572, 0.023], ["O", 0.125, 0.6911, 0.934], ["Sc", 0.2528, 0.5988, 0.5712], ["Sc", 0.4534, 0.3483, 0.4818], ["O", 0.8393, 0.9225, 0.8828], ["O", 0.4122, 0.716, 0.6216], ["O", 0.0637, 0.2456, 0.7175], ["O", 0.2858, 0.7653, 0.1041], ["Sc", 0.7619, 0.5167, 0.0389], ["O", 0.2762, 0.5516, 0.7467], ["Sc", 0.7766, 0.0331, 0.7488], ["Sc", 0.9094, 0.1431, 0.5005], ["O", 0.3125, 0.2768, 0.6015], ["Sc", 0.118, 0.7921, 0.4376], ["O", 0.6104, 0.589, 0.1193], ["O", 0.5815, 0.8131, 0.007], ["O", 0.2735, 0.3327, 0.8992], ["Sc", 0.9321, 0.3426, 0.8107], ["Sc", 0.401, 0.1395, 0.6911], ["O", 0.8828, 0.5425, 0.1711], ["O", 0.6234, 0.0702, 0.1059], ["Sc", 0.0278, 0.4314, 0.4594], ["O", 0.0649, 0.4648, 0.8442], ["Sc", 0.196, 0.866, 0.9607], ["O", 0.8782, 0.0337, 0.3526], ["O", 0.8455, 0.6574, 0.9572], ["O", 0.4265, 0.141, 0.8741], ["O", 0.0234, 0.8815, 0.0739], ["O", 0.3593, 0.8727, 0.861], ["Sc", 0.2726, 0.3502, 0.2214], ["Sc", 0.7236, 0.3727, 0.4114], ["Sc", 0.2892, 0.8693, 0.6913], ["Sc", 0.4972, 0.968, 0.9371], ["O", 0.1654, 0.2294, 0.1365], ["Nd", 0.9845, 0.3378, 0.1528], ["Sc", 0.5709, 0.8314, 0.6443], ["O", 0.4132, 0.2806, 0.1069], ["O", 0.806, 0.7968, 0.2426], ["O", 0.1256, 0.4208, 0.3015], ["Sc", 0.5284, 0.4335, 0.1686], ["Sc", 0.7433, 0.2115, 0.979], ["O", 0.1049, 0.4847, 0.6086], ["Sc", 0.1946, 0.3684, 0.7219], ["O", 0.6132, 0.4529, 0.5567], ["O", 0.3566, 0.2593, 0.3449]]}, "run_times": ["r²SCAN and HSE06 on the channel's crystal in our DFT code (4 atoms): 11 s on 16 vCPUs (Intel Xeon).", "melt and quench of the insulator on the channel with PET-MAD, 10 runs (287 atoms): 854 to 2,397 s each on 16 vCPUs (AMD EPYC, Intel Xeon).", "r²SCAN relaxation of the stack in our DFT code, 10 runs (377 atoms): 434 to 1,549 s each on 16 vCPUs (Intel Xeon).", "melt, quench and vibrations of the glass with PET-MAD, on its energy's gradient, 6 runs (105 atoms): 2,970 to 3,325 s each on 4 vCPUs (AMD EPYC).", "r²SCAN relaxation of the glass in our DFT code, 6 runs (105 atoms): 116 to 597 s each on 16 vCPUs (AMD EPYC).", "levels of the glass in our DFT code, once with HSE06 and twice with dielectric-dependent PBE0, 6 runs (105 atoms): 221 to 274 s each on 16 vCPUs (AMD EPYC)."]}